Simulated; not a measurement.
{"formula": "Sc2NiPtC", "space_group": "P4/mmm", "property": "Bader charges", "method": {"name": "r²SCAN, with Bader's analysis of the density", "program": "our DFT code", "known_error": "In our tests on over 100 crystals, our DFT code's and VASP's mean charges of an element differed by 0.01 e in the median, and by about 0.3 e at most, in perchlorates, where our DFT code's match a calculation with all the electrons."}, "notes": ["A Bader charge is not an oxidation state: in a salt it's usually smaller, and in an alloy it also counts how the atoms share the space.", "Our own script averages the atoms' charges, and gives any maximum of the density on a bond between two like atoms of a non-metal or metalloid to those atoms.", "Electrons between the atoms, as in an electride, count as an atom's unless the density has a maximum there.", "The values leave out spin–orbit coupling."], "structure": {"cell": {"a": 4.556, "c": 3.585}, "sites": [["Sc", "2e", 0, 0.5, 0.5], ["Ni", "1a", 0, 0, 0], ["Pt", "1c", 0.5, 0.5, 0], ["C", "1b", 0, 0, 0.5]], "relaxed_in": "r²SCAN", "starting_structure": "a calculated one from the Alexandria database"}, "values": {"mean_charges_e": {"Sc": 1.71, "Ni": 0.0, "Pt": -1.76, "C": -1.65}, "mean_basin_volumes_Å3": {"Sc": 10.1, "Ni": 13.7, "Pt": 28.2, "C": 12.2}}, "ground_state": {"method": "r²SCAN", "program": "our DFT code", "energy_above_hull_meV_per_atom": 73, "magnetic_order": "none"}, "run_times": {"this_property": ["Our DFT code, r²SCAN single point with Bader charges (5 atoms, 1,134 k-points): 15 s on 4 vCPUs (AMD EPYC)."]}}